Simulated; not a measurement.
{"subject": "Diffusion of one Co adatom on Rh(111) under 1.5% of biaxial compression", "series": ["Adatoms on Rh(111) under 1.5% of biaxial compression, in which the adatom changes", "Co adatoms on Rh(111), under strain, in which the biaxial strain changes"], "substrate": "The cell has Rh₆₄ and one adatom, in 10.53 × 10.53 Å at 60°, and is 22.1 Å high. It was cut from the fcc crystal (a = 3.780 Å in PBEsol), with close-packed rows along x, and its lowest 32 atoms are held. The clean slab was relaxed in each semilocal method, also from one random shake, which found nothing lower by over 0.02 eV. No other reconstruction was tried, whatever the real face does.", "method": {"PBEsol": "Plane-wave PAW in the DFT code, with a cutoff of 420 eV (the middle of a smooth one), 3 × 3 k-points centred on Γ, Gaussian smearing of 0.15 eV extrapolated to zero, and a dipole correction. Spin is collinear, with a free moment. Each site and saddle is converged to 0.03 eV/Å on DFT's own forces, and each saddle's DFT curvature along its path is negative or nearly zero, unless a doubt says otherwise. Forces had an SCF tolerance of 1e-6 eV an atom, which is looser than the default. Each energy had the default, and the program's search for lower electronic states. In a magnetic slab that search keeps the order of the slab's moments.", "r²SCAN+rVV10": "Converged in the same way at its own lattice constant (+0.2%), with a cutoff of 510 eV. Its points began at PBEsol's, and it had no search of its own for other sites or paths.", "RPBE": "Converged in the same way at its own lattice constant (+1.9%), with a cutoff of 420 eV. Its points began at PBEsol's, and it had no search of its own for other sites or paths.", "search": "The learned potential PET-OMat-S v1.0.0, corrected to this case's 10 PBEsol points, proposed the structures. From 6 unlike places it found 2 sites and traced 2 paths between sites, and 4 exchanges with one surface atom, of which DFT followed the lowest if it came within about 0.6 eV of the hops. Every energy here is DFT's, but which sites a saddle joins, and the stability of each point in other directions, rest on that corrected potential. An exchange that DFT didn't follow can still end far below the adatom's lowest site.", "left_out": "The energies have no zero-point or thermal part, and no spin–orbit coupling. The cell is neutral, and the surface has no defects but those named."}, "known_errors": ["No measurement on a strained, capped, alloyed or partly covered metal was compared. Against 87 measured barriers on flat faces, mostly of metals, r²SCAN+rVV10's median error is 26% (0.08 eV), more often too high than too low, which misses our mark of 20%. Between cases that share an adatom or a substrate and differ by over 0.1 eV, it has the right order in 169 of 186 pairs, with a mean error of 47% of the mean difference. The measurements have errors too, and those of different laboratories sometimes differ severalfold. On the 67 that all three have, the median errors are 25% in r²SCAN+rVV10, 26% in PBEsol and 19% in RPBE.", "Against 26 measured adsorption energies of metal atoms, nearly all on metals, r²SCAN+rVV10's median error is 26% (0.53 eV; always guessing the measured median gives 15%), and it binds too strongly in 21. That misses our mark of 10%.", "A harder search from other starts, begun on another potential, was made for 24 random cases of this sort. It changed none of 31 barriers by over 0.03 eV, and 2 more had a value in only one of the searches. Rearranged structures are only met by chance, and it met one over 0.1 eV below the usual search's lowest in 1 of those cases. In one its lowest site was 1.6 eV (20%) higher.", "In 15 random cases on flat metals, two more layers with a finer k-mesh and more vacuum changed barriers by a mean of 0.01 eV (2% of their mean size) and at most 0.03 eV, and adsorption energies by a mean of 0.04 eV (1% or less of their mean size) and at most 0.14 eV. In 1 case the larger cell gave no barrier. In one more the two cells' lowest sites were unlike structures, 2.8 eV apart.", "In 11 random cases on flat metals, a wider cell changed barriers by a mean of 0.01 eV (3% of their mean size) and at most 0.07 eV, and adsorption energies by a mean of 0.04 eV (1% of their mean size) and at most 0.11 eV. In one more the two cells' lowest sites were unlike structures, 1.1 eV apart."], "meanings": "An adsorption energy is from the clean slab and the free atom, and is negative where the atom binds. A barrier for hopping is the highest saddle on the lowest route that was found from the adatom's lowest site to a copy of it, less that site's energy. A structure counts as rearranged, and not as a site, if an atom of the slab has left its place, or if the adatom lies over 2 Å below where it would touch the slab from above (by covalent radii).", "doubts": ["Some of these results are doubtful; see the notes after them."], "energies_eV": {"barrier for hopping, in the easiest direction": {"PBEsol": 0.171, "r²SCAN+rVV10": 0.121, "RPBE": 0.141}, "adsorption energy": {"PBEsol": -4.318, "r²SCAN+rVV10": -3.789, "RPBE": -3.144}}, "agreement_between_methods": ["The barrier for hopping spans 0.050 eV among these 3 methods, or 35% of their mean size.", "The adsorption energy spans 1.174 eV among these 3 methods, or 31% of their mean size.", "They agree on the sign of each energy that more than one of them gives."], "rates_per_second": {"about": "At 25, 100, 250 and 400 °C, for crossing one copy of that saddle from the site that its barrier counts from, by transition-state theory with no tunnelling or recrossing. Every method takes PBEsol's prefactors, which treat the adatom alone, on a held slab, as a quantum harmonic oscillator. The prefactors haven't been checked against measurements, and an error of 0.1 eV in a barrier changes a rate 49-fold at 25 °C and 5.6-fold at 400 °C.", "hopping, in the easiest direction": {"prefactor": "2.9e12, 2.9e12, 2.9e12, 2.8e12 (from vibrations of 3.6, 3.6 and 7.0 THz at the site, and 4.4 and 7.1 THz across the saddle)", "note": "The barrier is under 3 kT from 250 °C in r²SCAN+rVV10, and from 400 °C in PBEsol and RPBE. The motion is then no longer by separate hops, and the rate is only a scale.", "PBEsol": "3.7e9, 1.4e10, 6.4e10, 1.5e11", "r²SCAN+rVV10": "2.6e10, 6.6e10, 1.9e11, 3.5e11", "RPBE": "1.2e10, 3.6e10, 1.2e11, 2.5e11", "fastest_over_slowest": "7, 4.7, 3, 2.4"}}, "routes_in_PBEsol": {"barrier for hopping, in the easiest direction": "Routes of this height span the whole plane. On the corrected potential one of them has 2 moves, of 1.5 and 1.5 Å, and advances by (-2.6, 0.0) Å."}, "sites_and_saddles_in_PBEsol": {"lowest site": {"place": "an hcp hollow (above an atom of the second layer)", "nearest_neighbours_A": "1 Rh at 2.33, 2 Rh at 2.34", "height_over_the_clean_slab's_outermost_atom_A": 1.75, "most_displaced_atom_of_the_slab": "Rh, by 0.08 Å", "adatom's_Bader_charge_e": 0.33, "adatom's_Hirshfeld_moment_muB": 2.15, "cell's_moment_muB": 3.07, "change_in_the_work_function_eV": -0.51, "atoms_around_the_adatom_A": "Co 0.00 0.00 0.00; Rh 1.37 0.79 -1.71; Rh -1.38 0.79 -1.71; Rh 0.00 -1.59 -1.71; Rh 2.64 -1.53 -1.74; Rh 0.00 3.05 -1.74; Rh -2.64 -1.53 -1.74; Rh 0.00 0.00 -3.91"}, "saddle of the hop": {"energy_over_the_lowest_site_eV": 0.171, "place": "a bridge", "nearest_neighbours_A": "2 Rh at 2.28", "height_over_the_clean_slab's_outermost_atom_A": 1.81, "most_displaced_atom_of_the_slab": "Rh, by 0.09 Å", "adatom's_Bader_charge_e": 0.32, "adatom's_Hirshfeld_moment_muB": 2.14, "cell's_moment_muB": 2.64, "change_in_the_work_function_eV": -0.55, "adatom's_rough_share_of_the_motion_along_the_path": 0.96, "atoms_around_the_adatom_A": "Co 0.00 0.00 0.00; Rh 1.40 -0.01 -1.80; Rh -1.40 -0.01 -1.80; Rh 0.00 2.23 -1.74; Rh 0.00 -2.28 -1.75; Rh 2.65 2.27 -1.80; Rh -2.65 2.27 -1.80; Rh 2.64 -2.32 -1.80; Rh -2.64 -2.32 -1.80; Rh 0.00 -0.79 -3.97"}, "other site 1": {"energy_over_the_lowest_site_eV": 0.044, "place": "an fcc hollow (above no atom of the second layer)", "nearest_neighbours_A": "3 Rh at 2.35", "height_over_the_clean_slab's_outermost_atom_A": 1.81, "most_displaced_atom_of_the_slab": "Rh, by 0.07 Å", "adatom's_Bader_charge_e": 0.33, "adatom's_Hirshfeld_moment_muB": 2.1, "cell's_moment_muB": 2.85, "change_in_the_work_function_eV": -0.53, "atoms_around_the_adatom_A": "Co 0.00 0.00 0.00; Rh 1.35 -0.78 -1.75; Rh 0.00 1.56 -1.75; Rh -1.36 -0.78 -1.75; Rh 2.64 1.52 -1.80; Rh 0.00 -3.05 -1.80; Rh -2.64 1.52 -1.80"}}, "clean_surface": {"work_function_eV": {"PBEsol": 5.33, "r²SCAN+rVV10": 5.27, "RPBE": 4.99}, "top_layer's_d_band_centre_from_the_Fermi_level_eV": {"PBEsol": {"Rh": -1.96}}, "largest_Hirshfeld_moment_of_an_atom_muB": {"PBEsol": 0.0, "r²SCAN+rVV10": 0.38, "RPBE": 0.0}}, "free_atom": {"moment_muB": {"PBEsol": 3.0, "r²SCAN+rVV10": 3.0, "RPBE": 3.0}}, "notes_on_the_results": {"doubts": ["The clean slab is magnetic in r²SCAN+rVV10 (up to 0.38 μB on an atom), but not in PBEsol and RPBE. That magnetism may be an error of the functional, which its values then carry."]}, "run_times": ["r²SCAN+rVV10 relaxation of a bulk metal in the DFT code (1 atoms): 9 s on 8 vCPUs (AMD EPYC).", "r²SCAN+rVV10 relaxation of a clean slab (64 atoms): 1,171 s on 16 vCPUs (AMD EPYC).", "PBEsol relaxation of a bulk metal in the DFT code (1 atoms): 8 s on 8 vCPUs (AMD EPYC).", "PBEsol relaxation of a clean slab, 2 runs (64 atoms): 50 to 258 s each on 16 vCPUs (AMD EPYC).", "search for sites and paths on the learned potential PET-OMat-S v1.0.0 (65 atoms): 80 s on 8 vCPUs (Intel Xeon).", "PBEsol single points that steer the search in the DFT code, 3 runs (65 atoms): 98 to 139 s each on 16 vCPUs (AMD EPYC, Intel Xeon).", "search for sites and paths on the learned potential PET-OMat-S v1.0.0, corrected to the DFT points so far, 3 runs (65 atoms): 76 to 147 s each on 8 vCPUs (AMD EPYC, Intel Xeon).", "PBEsol points that settle a minimum, and its search for lower states, in the DFT code, 2 runs (65 atoms): 172 to 623 s each on 16 vCPUs (AMD EPYC, Intel Xeon).", "PBEsol points that settle a saddle, and its search for lower states, in the DFT code (65 atoms): 224 s on 16 vCPUs (AMD EPYC).", "PBEsol single point of a clean slab, with the search for lower states, in the DFT code (64 atoms): 338 s on 16 vCPUs (AMD EPYC).", "PBEsol states of a free atom in the DFT code (1 atoms): 26 s on 8 vCPUs (AMD EPYC).", "PBEsol single points for the adatom's vibrations in the DFT code, 2 runs (65 atoms): 414 to 436 s each on 16 vCPUs (AMD EPYC 9755).", "r²SCAN+rVV10 single point of a clean slab, with the search for lower states, in the DFT code (64 atoms): 672 s on 16 vCPUs (Intel Xeon 6975P-C).", "r²SCAN+rVV10 states of a free atom in the DFT code (1 atoms): 152 s on 8 vCPUs (AMD EPYC).", "r²SCAN+rVV10 points that settle a minimum, and its search for lower states, in the DFT code, 2 runs (65 atoms): 739 to 848 s each on 16 vCPUs (AMD EPYC).", "r²SCAN+rVV10 points that settle a saddle, and its search for lower states, in the DFT code (65 atoms): 7,891 s on 16 vCPUs (Intel Xeon).", "RPBE relaxation of a bulk metal in the DFT code (1 atoms): 8 s on 8 vCPUs (AMD EPYC).", "RPBE relaxation of a clean slab, 2 runs (64 atoms): 40 to 307 s each on 16 vCPUs (AMD EPYC, Intel Xeon).", "RPBE single point of a clean slab, with the search for lower states, in the DFT code (64 atoms): 496 s on 16 vCPUs (Intel Xeon).", "RPBE states of a free atom in the DFT code (1 atoms): 30 s on 8 vCPUs (AMD EPYC).", "RPBE points that settle a minimum, and its search for lower states, in the DFT code, 2 runs (65 atoms): 256 to 321 s each on 16 vCPUs (AMD EPYC).", "RPBE points that settle a saddle, and its search for lower states, in the DFT code (65 atoms): 662 s on 16 vCPUs (Intel Xeon)."]}